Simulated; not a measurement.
{"formula": "MoCl3", "space_group": "P-31c", "property": "band gap and magnetic moments under pressure", "method": {"name": "r²SCAN+U+rVV10 (U = 2.7 eV on Mo), from cells of slightly less and more volume with the shape and atoms relaxed, at 0 K", "program": "dft", "known_error": "In our tests of r²SCAN on nine mostly stiff crystals without moments, the gap's dE/d ln V was on average 1.0 eV from the measured one and its dE/dP 7 meV per GPa, though a soft crystal's error per GPa can be many times that, and those tests say nothing of a magnet's slopes."}, "notes": ["Its molecules, chains or layers are only weakly bound to one another, so the modulus, and any slope per GPa, is rough.", "The remaining notes are on the crystal's structure and ground state.", "r²SCAN+U+rVV10 can choose the wrong magnetic order, or give one to a crystal that really has none."], "caution": "Some of these results are doubtful; see the notes after them.", "values": {"gap_slope_with_pressure_meV_per_GPa": -44.1, "gap_slope_with_log_volume_eV": 0.8, "least_direct_gap_slope_with_log_volume_eV": 0.42, "log_moment_slope_with_log_volume": 0.08, "hydrostatic_bulk_modulus_GPa": 18.1}, "structure": {"cell": {"a": 6.193, "c": 11.684}, "sites": [["Mo", "2a", 0, 0, 0.25], ["Mo", "2c", "1/3", "2/3", 0.25], ["Cl", "12i", 0.0106, 0.3335, 0.1293]], "relaxed_in": "r²SCAN+U+rVV10 (U = 2.7 eV on Mo)", "starting_structure": "a measured one from the Crystallography Open Database"}, "ground_state": {"method": "r²SCAN+U+rVV10", "program": "dft", "energy_above_hull_meV_per_atom": 0, "band_gap_eV": 3.78, "magnetic_order": "antiferromagnetic"}, "notes_on_the_results": {"notes": ["With 2% less and more volume (steps of 0.02 in ln V), and the shape and atoms relaxed, in the same magnetic order, the pressure changes by +0.40 and −0.33 GPa, which is a bulk modulus of 18.1 GPa. Each 1% of volume changes a by 0.21% and c by 0.57%.", "The r²SCAN+U+rVV10 gap changes by −17 meV when squeezed and by +15 meV when stretched, so dE/d ln V is 0.80 eV and dE/dP is −44.1 meV per GPa.", "The least direct gap changes by −9 meV when squeezed and by +8 meV when stretched, so its dE/d ln V is 0.42 eV and its dE/dP is −23.2 meV per GPa.", "The integral of the spin density's size, which is 0.76 μB per atom, changes by −0.16% when squeezed and by +0.14% when stretched, so d ln m/d ln V is 0.08.", "A slope of under 1 eV in the volume is within the method's error, so even its sign is unsure.", "The remaining notes are on the crystal's structure and ground state.", "Its volume ends 9% larger than in the measured structure from which it began, which is beyond the usual error.", "The crystal's relaxation began in space group C2/c with 16 atoms in the primitive cell, and ended within 0.03 Å of the higher symmetry of space group P-31c.", "The gap in r²SCAN+U+rVV10 may be too narrow, but a U on Mo or W can also open a gap in a crystal that is really a metal."]}, "run_times": {"this_property": ["r²SCAN+U+rVV10 relaxation in a fixed cell, 7 runs (16 atoms, 108 k-points, spin-polarised): from 24 s (1 step) to 62 s (4 steps) on 16 vCPUs (AMD EPYC), summing to 5.0 min.", "r²SCAN+U+rVV10 single point with band energies, 3 runs (16 atoms, 108 k-points, bands at 32 k-points, spin-polarised): 30 to 37 s each on 16 vCPUs (AMD EPYC), summing to 1.7 min.", "Together these used 1.8 vCPU-hours."]}}